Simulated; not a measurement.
{"material": "amorphous Lu₀.₈Si₀.₂O₁.₆ on 4H-SiC", "family": "amorphous insulators on GaN and silicon carbide", "design": {"channel": "4H-SiC", "host": "Lu", "guest": "Si", "share": 0.2, "nitrogen": 0}, "what": "one periodic stack of amorphous Lu₀.₈Si₀.₂O₁.₆ and 4H-SiC(0001), with two interfaces", "formula": "Lu28C120H24O68Si127", "method": "Quenched from the melt with the learned potential PET-MAD, and partly relaxed in r²SCAN with the channel's inner planes held. The barriers use this stack's line-up, HSE06 edges for the channel, and dielectric-dependent PBE0 edges for the vibrating glass. The channel is two mirrored halves, whose backs are capped with hydrogen and face each other across a gap.", "check_against_measurements": {"summary": "Barriers for holes were compared with 18 photoemission values from three groups, mostly of simple oxides on GaN. A change of insulator within one group's values was 0.63 eV off, against 1.03 eV for predicting no change, but among the metal oxides alone it was hardly better than predicting no change. Barriers for electrons failed the same check (1.6 eV off, no better than no change), and oxynitrides, the interface's own dipole and the other properties are unchecked.", "properties": {"barrier for holes": {"bar": "missed, with an error in a change of 0.63 eV, where 0.5 was allowed and predicting no change gives 1.03", "least_change_taken_as_resolved": "0.65 eV"}}, "failed": {"barrier for electrons": "an error in a change of 1.63 eV, against a bar of 0.50 and 1.60 for predicting no change"}}, "known_limit": "Against 12 measured cases on GaN and SiC, ten of this method's conduction edges were within about 0.8 eV, as often high as low. MgO's was about 3 eV too low, and that of an oxide of Al and Ti 1.5 eV too high. So a change in the barrier for electrons between insulators was no better than predicting none.", "caveats": ["By our own rule, a cell is partly crystallised if its cations' strongest Bragg peak is over half a perfect crystal's. Glassy ones have 0.15 to 0.4 of it, and some lie between.", "The hybrid's gaps of these glasses can miss those of real films by about 2 eV either way. Silica's is 9.9 eV against a measured 8.9 (Afanas'ev and Stesmans, 2000), and MgO's barriers on GaN are 2.3 eV for holes and 0.1 for electrons, against a measured 1.2 and 2.8 (Supardan and colleagues, 2019)."], "quench_ps": 13.8, "partly_crystallised": false, "strongest_bragg_peak_of_the_cations": 0.353, "barriers_ev": {"electrons": 0.755, "holes": 2.199}, "r2scan_gap_at_one_k_point_ev": 1.414, "largest_force_left_ev_angstrom": 0.123, "structure_from_learned_potential": {"lattice_angstrom": [[9.228, 5.328, 0.0], [-9.228, 5.328, 0.0], [0.0, 0.0, 44.469]], "sites_fractional": [["Si", 0.0006, 0.5015, 0.6162], ["Si", 0.1643, 0.8377, 0.6173], ["Si", 0.9931, 0.9999, 0.6173], ["Si", 0.1667, 0.3352, 0.6164], ["Si", 0.3321, 0.6703, 0.6171], ["Si", 0.3335, 0.1671, 0.6153], ["Si", 0.5, 0.4979, 0.6168], ["Si", 0.6654, 0.8359, 0.615], ["Si", 0.4999, 0.0059, 0.6164], ["Si", 0.6707, 0.3362, 0.6154], ["Si", 0.8323, 0.6706, 0.6175], ["Si", 0.8323, 0.169, 0.6176], ["C", 0.1669, 0.6701, 0.603], ["C", 0.3318, 0.0008, 0.6017], ["C", 0.1644, 0.1665, 0.603], ["C", 0.3336, 0.5032, 0.603], ["C", 0.4976, 0.8357, 0.6027], ["C", 0.501, 0.3335, 0.602], ["C", 0.6649, 0.6675, 0.6024], ["C", 0.8313, 0.0023, 0.6019], ["C", 0.6675, 0.1686, 0.6019], ["C", 0.8352, 0.5045, 0.6022], ["C", 0.9982, 0.8365, 0.6029], ["C", 0.9999, 0.3342, 0.6025], ["Si", 0.1669, 0.6674, 0.56], ["Si", 0.3329, 1.0, 0.5596], ["Si", 0.1658, 0.1662, 0.56], ["Si", 0.3334, 0.5009, 0.56], ["Si", 0.4991, 0.8335, 0.5598], ["Si", 0.5003, 0.3334, 0.5596], ["Si", 0.6665, 0.6666, 0.5599], ["Si", 0.8333, 0.0006, 0.5597], ["Si", 0.667, 0.1669, 0.5597], ["Si", 0.8338, 0.501, 0.5598], ["Si", 0.9996, 0.8339, 0.5602], ["Si", 0.9997, 0.3332, 0.5599], ["C", 0.1667, 0.5, 0.5456], ["C", 0.3333, 0.8333, 0.5456], ["C", 0.1667, 1.0, 0.5456], ["C", 0.3333, 0.3333, 0.5456], ["C", 0.5, 0.6667, 0.5456], ["C", 0.5, 0.1667, 0.5456], ["C", 0.6667, 0.5, 0.5456], ["C", 0.8333, 0.8333, 0.5456], ["C", 0.6667, 1.0, 0.5456], ["C", 0.8333, 0.3333, 0.5456], ["C", 0.0, 0.6667, 0.5456], ["C", 0.0, 0.1667, 0.5456], ["Si", 0.1667, 0.5, 0.503], ["Si", 0.3333, 0.8333, 0.503], ["Si", 0.1667, 1.0, 0.503], ["Si", 0.3333, 0.3333, 0.503], ["Si", 0.5, 0.6667, 0.503], ["Si", 0.5, 0.1667, 0.503], ["Si", 0.6667, 0.5, 0.503], ["Si", 0.8333, 0.8333, 0.503], ["Si", 0.6667, 1.0, 0.503], ["Si", 0.8333, 0.3333, 0.503], ["Si", 0.0, 0.6667, 0.503], ["Si", 0.0, 0.1667, 0.503], ["C", 0.1667, 0.6667, 0.4888], ["C", 0.3333, 0.0, 0.4888], ["C", 0.1667, 0.1667, 0.4888], ["C", 0.3333, 0.5, 0.4888], ["C", 0.5, 0.8333, 0.4888], ["C", 0.5, 0.3333, 0.4888], ["C", 0.6667, 0.6667, 0.4888], ["C", 0.8333, 0.0, 0.4888], ["C", 0.6667, 0.1667, 0.4888], ["C", 0.8333, 0.5, 0.4888], ["C", 0.0, 0.8333, 0.4888], ["C", 0.0, 0.3333, 0.4888], ["Si", 0.1667, 0.6667, 0.4464], ["Si", 0.3333, 0.0, 0.4464], ["Si", 0.1667, 0.1667, 0.4464], ["Si", 0.3333, 0.5, 0.4464], ["Si", 0.5, 0.8333, 0.4464], ["Si", 0.5, 0.3333, 0.4464], ["Si", 0.6667, 0.6667, 0.4464], ["Si", 0.8333, 0.0, 0.4464], ["Si", 0.6667, 0.1667, 0.4464], ["Si", 0.8333, 0.5, 0.4464], ["Si", 0.0, 0.8333, 0.4464], ["Si", 0.0, 0.3333, 0.4464], ["C", 1.0, 0.5, 0.4324], ["C", 0.1667, 0.8333, 0.4324], ["C", 0.0, 0.0, 0.4324], ["C", 0.1667, 0.3333, 0.4324], ["C", 0.3333, 0.6667, 0.4324], ["C", 0.3333, 0.1667, 0.4324], ["C", 0.5, 0.5, 0.4324], ["C", 0.6667, 0.8333, 0.4324], ["C", 0.5, 1.0, 0.4324], ["C", 0.6667, 0.3333, 0.4324], ["C", 0.8333, 0.6667, 0.4324], ["C", 0.8333, 0.1667, 0.4324], ["Si", 1.0, 0.5, 0.3898], ["Si", 0.1667, 0.8333, 0.3898], ["Si", 0.0, 0.0, 0.3898], ["Si", 0.1667, 0.3333, 0.3898], ["Si", 0.3333, 0.6667, 0.3898], ["Si", 0.3333, 0.1667, 0.3898], ["Si", 0.5, 0.5, 0.3898], ["Si", 0.6667, 0.8333, 0.3898], ["Si", 0.5, 1.0, 0.3898], ["Si", 0.6667, 0.3333, 0.3898], ["Si", 0.8333, 0.6667, 0.3898], ["Si", 0.8333, 0.1667, 0.3898], ["C", 0.1667, 0.6667, 0.3756], ["C", 0.3333, 0.0, 0.3756], ["C", 0.1667, 0.1667, 0.3756], ["C", 0.3333, 0.5, 0.3756], ["C", 0.5, 0.8333, 0.3756], ["C", 0.5, 0.3333, 0.3756], ["C", 0.6667, 0.6667, 0.3756], ["C", 0.8333, 0.0, 0.3756], ["C", 0.6667, 0.1667, 0.3756], ["C", 0.8333, 0.5, 0.3756], ["C", 0.0, 0.8333, 0.3756], ["C", 0.0, 0.3333, 0.3756], ["H", 0.1667, 0.6667, 0.3515], ["H", 0.3333, 0.0, 0.3515], ["H", 0.1667, 0.1667, 0.3515], ["H", 0.3333, 0.5, 0.3515], ["H", 0.5, 0.8333, 0.3515], ["H", 0.5, 0.3333, 0.3515], ["H", 0.6667, 0.6667, 0.3515], ["H", 0.8333, 0.0, 0.3515], ["H", 0.6667, 0.1667, 0.3515], ["H", 0.8333, 0.5, 0.3515], ["H", 0.0, 0.8333, 0.3515], ["H", 0.0, 0.3333, 0.3515], ["Si", 0.999, 0.5015, 0.0075], ["Si", 0.1677, 0.8413, 0.9992], ["Si", 0.9985, 0.9999, 0.0017], ["Si", 0.1713, 0.3345, 0.9978], ["Si", 0.3314, 0.6648, 0.9997], ["Si", 0.3419, 0.1673, 0.0], ["Si", 0.4957, 0.4945, 0.0002], ["Si", 0.6664, 0.833, 0.0011], ["Si", 0.5042, 0.0015, 0.0], ["Si", 0.6681, 0.3335, 0.9999], ["Si", 0.8299, 0.6691, 0.9979], ["Si", 0.8307, 0.1627, 0.0003], ["C", 0.1663, 0.6702, 0.0134], ["C", 0.3362, 0.9994, 0.0145], ["C", 0.17, 0.1676, 0.013], ["C", 0.331, 0.4994, 0.0142], ["C", 0.4985, 0.8314, 0.0138], ["C", 0.503, 0.3336, 0.0152], ["C", 0.6636, 0.6651, 0.0139], ["C", 0.8322, 0.9997, 0.0158], ["C", 0.6691, 0.1678, 0.0146], ["C", 0.8333, 0.5032, 0.0139], ["C", 0.9987, 0.8328, 0.0138], ["C", 0.0009, 0.3331, 0.0124], ["Si", 0.1672, 0.6682, 0.0572], ["Si", 0.3339, 0.0002, 0.0566], ["Si", 0.168, 0.1674, 0.0561], ["Si", 0.3333, 0.4998, 0.0565], ["Si", 0.4999, 0.8328, 0.0565], ["Si", 0.5003, 0.3331, 0.0568], ["Si", 0.6661, 0.6665, 0.0564], ["Si", 0.8325, 0.9995, 0.0574], ["Si", 0.6665, 0.1664, 0.0567], ["Si", 0.8326, 0.5009, 0.0572], ["Si", 0.9996, 0.8333, 0.0564], ["Si", 0.0003, 0.3325, 0.0569], ["C", 0.1667, 0.5, 0.0707], ["C", 0.3333, 0.8333, 0.0707], ["C", 0.1667, 1.0, 0.0707], ["C", 0.3333, 0.3333, 0.0707], ["C", 0.5, 0.6667, 0.0707], ["C", 0.5, 0.1667, 0.0707], ["C", 0.6667, 0.5, 0.0707], ["C", 0.8333, 0.8333, 0.0707], ["C", 0.6667, 1.0, 0.0707], ["C", 0.8333, 0.3333, 0.0707], ["C", 0.0, 0.6667, 0.0707], ["C", 0.0, 0.1667, 0.0707], ["Si", 0.1667, 0.5, 0.1132], ["Si", 0.3333, 0.8333, 0.1132], ["Si", 0.1667, 1.0, 0.1132], ["Si", 0.3333, 0.3333, 0.1132], ["Si", 0.5, 0.6667, 0.1132], ["Si", 0.5, 0.1667, 0.1132], ["Si", 0.6667, 0.5, 0.1132], ["Si", 0.8333, 0.8333, 0.1132], ["Si", 0.6667, 1.0, 0.1132], ["Si", 0.8333, 0.3333, 0.1132], ["Si", 0.0, 0.6667, 0.1132], ["Si", 0.0, 0.1667, 0.1132], ["C", 0.1667, 0.6667, 0.1274], ["C", 0.3333, 0.0, 0.1274], ["C", 0.1667, 0.1667, 0.1274], ["C", 0.3333, 0.5, 0.1274], ["C", 0.5, 0.8333, 0.1274], ["C", 0.5, 0.3333, 0.1274], ["C", 0.6667, 0.6667, 0.1274], ["C", 0.8333, 0.0, 0.1274], ["C", 0.6667, 0.1667, 0.1274], ["C", 0.8333, 0.5, 0.1274], ["C", 0.0, 0.8333, 0.1274], ["C", 0.0, 0.3333, 0.1274], ["Si", 0.1667, 0.6667, 0.1699], ["Si", 0.3333, 0.0, 0.1699], ["Si", 0.1667, 0.1667, 0.1699], ["Si", 0.3333, 0.5, 0.1699], ["Si", 0.5, 0.8333, 0.1699], ["Si", 0.5, 0.3333, 0.1699], ["Si", 0.6667, 0.6667, 0.1699], ["Si", 0.8333, 0.0, 0.1699], ["Si", 0.6667, 0.1667, 0.1699], ["Si", 0.8333, 0.5, 0.1699], ["Si", 0.0, 0.8333, 0.1699], ["Si", 0.0, 0.3333, 0.1699], ["C", 1.0, 0.5, 0.1839], ["C", 0.1667, 0.8333, 0.1839], ["C", 0.0, 0.0, 0.1839], ["C", 0.1667, 0.3333, 0.1839], ["C", 0.3333, 0.6667, 0.1839], ["C", 0.3333, 0.1667, 0.1839], ["C", 0.5, 0.5, 0.1839], ["C", 0.6667, 0.8333, 0.1839], ["C", 0.5, 1.0, 0.1839], ["C", 0.6667, 0.3333, 0.1839], ["C", 0.8333, 0.6667, 0.1839], ["C", 0.8333, 0.1667, 0.1839], ["Si", 1.0, 0.5, 0.2265], ["Si", 0.1667, 0.8333, 0.2265], ["Si", 0.0, 0.0, 0.2265], ["Si", 0.1667, 0.3333, 0.2265], ["Si", 0.3333, 0.6667, 0.2265], ["Si", 0.3333, 0.1667, 0.2265], ["Si", 0.5, 0.5, 0.2265], ["Si", 0.6667, 0.8333, 0.2265], ["Si", 0.5, 1.0, 0.2265], ["Si", 0.6667, 0.3333, 0.2265], ["Si", 0.8333, 0.6667, 0.2265], ["Si", 0.8333, 0.1667, 0.2265], ["C", 0.1667, 0.6667, 0.2407], ["C", 0.3333, 0.0, 0.2407], ["C", 0.1667, 0.1667, 0.2407], ["C", 0.3333, 0.5, 0.2407], ["C", 0.5, 0.8333, 0.2407], ["C", 0.5, 0.3333, 0.2407], ["C", 0.6667, 0.6667, 0.2407], ["C", 0.8333, 0.0, 0.2407], ["C", 0.6667, 0.1667, 0.2407], ["C", 0.8333, 0.5, 0.2407], ["C", 0.0, 0.8333, 0.2407], ["C", 0.0, 0.3333, 0.2407], ["H", 0.1667, 0.6667, 0.2647], ["H", 0.3333, 0.0, 0.2647], ["H", 0.1667, 0.1667, 0.2647], ["H", 0.3333, 0.5, 0.2647], ["H", 0.5, 0.8333, 0.2647], ["H", 0.5, 0.3333, 0.2647], ["H", 0.6667, 0.6667, 0.2647], ["H", 0.8333, 0.0, 0.2647], ["H", 0.6667, 0.1667, 0.2647], ["H", 0.8333, 0.5, 0.2647], ["H", 0.0, 0.8333, 0.2647], ["H", 0.0, 0.3333, 0.2647], ["Lu", 0.1368, 0.469, 0.6867], ["O", 0.6372, 0.4365, 0.7079], ["O", 0.3344, 0.1676, 0.6525], ["O", 0.1675, 0.8455, 0.654], ["Si", 0.8362, 0.9969, 0.9502], ["O", 0.3588, 0.9772, 0.9179], ["O", 0.4986, 0.4907, 0.6533], ["Lu", 0.9532, 0.8764, 0.888], ["O", 0.3641, 0.1675, 0.964], ["O", 0.0042, 0.5, 0.6529], ["O", 0.2251, 0.3532, 0.8969], ["O", 0.9197, 0.2791, 0.8618], ["Si", 0.2168, 0.6735, 0.8074], ["O", 0.3508, 0.5493, 0.712], ["Lu", 0.1105, 0.2597, 0.8588], ["O", 0.2524, 0.6151, 0.7753], ["Lu", 0.861, 0.3688, 0.8202], ["O", 0.4796, 0.0472, 0.7114], ["O", 0.0113, 0.4611, 0.9089], ["O", 0.1871, 0.0789, 0.7861], ["Lu", 0.2236, 0.5133, 0.9246], ["O", 0.1567, 0.0472, 0.9177], ["O", 0.172, 0.7885, 0.7944], ["Lu", 0.0545, 0.6318, 0.7522], ["O", 0.8431, 0.4669, 0.8693], ["O", 0.5278, 0.3648, 0.9076], ["Lu", 0.6351, 0.5916, 0.9306], ["O", 0.4682, 0.6353, 0.9156], ["O", 0.6609, 0.8393, 0.6522], ["Lu", 0.4354, 0.7975, 0.7464], ["O", 0.5218, 0.0079, 0.9639], ["Lu", 0.0235, 0.868, 0.8054], ["O", 0.5409, 0.265, 0.7595], ["Lu", 0.7014, 0.4745, 0.7742], ["O", 0.6214, 0.8187, 0.7155], ["O", 0.4789, 0.9833, 0.7694], ["Lu", 0.5123, 0.6587, 0.6784], ["O", 0.812, 0.1334, 0.7288], ["Lu", 0.4456, 0.8339, 0.9299], ["O", 0.5843, 0.5842, 0.7632], ["Si", 0.1831, 0.2307, 0.785], ["O", 0.2777, 0.6876, 0.8926], ["Si", 0.8729, 0.3573, 0.8892], ["O", 0.6974, 0.427, 0.8197], ["Lu", 0.3469, 0.0561, 0.7498], ["O", 0.9974, 0.526, 0.7115], ["O", 0.0237, 0.8018, 0.8495], ["Si", 0.7153, 0.9434, 0.8057], ["O", 0.0708, 0.7818, 0.9101], ["O", 0.8981, 0.7048, 0.7667], ["Lu", 0.7925, 0.0002, 0.6838], ["O", 0.5693, 0.9131, 0.8925], ["O", 0.7516, 0.1143, 0.8026], ["Lu", 0.769, 0.046, 0.8755], ["O", 0.074, 0.5541, 0.8265], ["O", 0.6831, 0.853, 0.9633], ["O", 0.8528, 0.9233, 0.7944], ["O", 0.68, 0.3365, 0.9642], ["Lu", 0.3036, 0.2719, 0.9309], ["Lu", 0.3274, 0.863, 0.6816], ["Lu", 0.6379, 0.4837, 0.8629], ["O", 0.2446, 0.8057, 0.7287], ["O", 0.743, 0.6773, 0.8879], ["O", 0.3133, 0.6635, 0.9635], ["O", 0.4953, 0.0157, 0.6531], ["O", 0.4999, 0.5469, 0.8412], ["O", 0.862, 0.4066, 0.773], ["Lu", 0.5553, 0.1881, 0.9314], ["O", 0.9782, 0.0035, 0.6547], ["Lu", 0.6799, 0.1691, 0.7596], ["Lu", 0.7615, 0.8034, 0.7522], ["O", 0.3536, 0.7023, 0.8275], ["O", 0.1723, 0.3357, 0.6535], ["Lu", 0.4206, 0.5577, 0.7988], ["O", 0.8309, 0.6726, 0.6539], ["O", 0.4762, 0.4727, 0.9644], ["O", 0.5943, 0.8206, 0.782], ["O", 0.8345, 0.1401, 0.9636], ["Lu", 0.0803, 0.6587, 0.8738], ["Lu", 0.8345, 0.5153, 0.6802], ["O", 0.3272, 0.3594, 0.7698], ["O", 0.3342, 0.6766, 0.6563], ["Lu", 0.5113, 0.2194, 0.6831], ["Si", 0.1941, 0.9227, 0.9281], ["O", 0.812, 0.6643, 0.9623], ["O", 0.9746, 0.995, 0.9653], ["O", 0.8292, 0.1651, 0.6541], ["O", 0.1726, 0.8595, 0.963], ["O", 0.8442, 0.9843, 0.9149], ["O", 0.9691, 0.0447, 0.8598], ["O", 0.3226, 0.1943, 0.7133], ["O", 0.0372, 0.2029, 0.7672], ["Lu", 0.4776, 0.7137, 0.8681], ["Lu", 0.162, 0.1574, 0.6792], ["O", 0.6828, 0.3392, 0.6522], ["O", 0.7333, 0.2185, 0.9025], ["O", 0.6686, 0.8901, 0.8398], ["O", 0.08, 0.2661, 0.7091], ["Si", 0.9717, 0.1534, 0.734], ["Lu", 0.4428, 0.4147, 0.7295], ["O", 0.1932, 0.3146, 0.8161], ["O", 0.177, 0.3386, 0.9612], ["O", 0.9432, 0.9936, 0.7227]]}, "structure_after_r2scan": {"lattice_angstrom": [[9.228, 5.328, 0.0], [-9.228, 5.328, 0.0], [0.0, 0.0, 44.469]], "sites_fractional": [["Si", 0.0009, 0.5014, 0.6165], ["Si", 0.1631, 0.8358, 0.6167], ["Si", 0.9942, 0.9993, 0.6169], ["Si", 0.1667, 0.3357, 0.6166], ["Si", 0.3326, 0.6677, 0.6161], ["Si", 0.3328, 0.1659, 0.6148], ["Si", 0.5, 0.4952, 0.616], ["Si", 0.6657, 0.8352, 0.6144], ["Si", 0.4999, 0.0043, 0.6159], ["Si", 0.6696, 0.334, 0.6152], ["Si", 0.8316, 0.6691, 0.6176], ["Si", 0.8318, 0.1673, 0.6176], ["C", 0.1669, 0.6688, 0.6027], ["C", 0.3314, 0.9996, 0.6016], ["C", 0.1644, 0.1668, 0.6029], ["C", 0.3339, 0.5011, 0.6026], ["C", 0.498, 0.8349, 0.6023], ["C", 0.5007, 0.3315, 0.6015], ["C", 0.6648, 0.6664, 0.6022], ["C", 0.832, 0.0015, 0.6018], ["C", 0.6675, 0.1674, 0.6018], ["C", 0.8347, 0.503, 0.6024], ["C", 0.9972, 0.8349, 0.6027], ["C", 0.9995, 0.3338, 0.6028], ["Si", 0.1668, 0.6671, 0.56], ["Si", 0.3329, 0.9997, 0.5595], ["Si", 0.1657, 0.1663, 0.56], ["Si", 0.3333, 0.5004, 0.5599], ["Si", 0.4992, 0.8335, 0.5597], ["Si", 0.5003, 0.3329, 0.5594], ["Si", 0.6665, 0.6664, 0.5598], ["Si", 0.8334, 0.0005, 0.5596], ["Si", 0.667, 0.1667, 0.5597], ["Si", 0.8338, 0.5008, 0.5599], ["Si", 0.9993, 0.8336, 0.5601], ["Si", 0.9996, 0.3331, 0.5601], ["C", 0.1667, 0.5, 0.5456], ["C", 0.3333, 0.8333, 0.5456], ["C", 0.1667, 1.0, 0.5456], ["C", 0.3333, 0.3333, 0.5456], ["C", 0.5, 0.6667, 0.5456], ["C", 0.5, 0.1667, 0.5456], ["C", 0.6667, 0.5, 0.5456], ["C", 0.8333, 0.8333, 0.5456], ["C", 0.6667, 1.0, 0.5456], ["C", 0.8333, 0.3333, 0.5456], ["C", 0.0, 0.6667, 0.5456], ["C", 0.0, 0.1667, 0.5456], ["Si", 0.1667, 0.5, 0.503], ["Si", 0.3333, 0.8333, 0.503], ["Si", 0.1667, 1.0, 0.503], ["Si", 0.3333, 0.3333, 0.503], ["Si", 0.5, 0.6667, 0.503], ["Si", 0.5, 0.1667, 0.503], ["Si", 0.6667, 0.5, 0.503], ["Si", 0.8333, 0.8333, 0.503], ["Si", 0.6667, 1.0, 0.503], ["Si", 0.8333, 0.3333, 0.503], ["Si", 0.0, 0.6667, 0.503], ["Si", 0.0, 0.1667, 0.503], ["C", 0.1667, 0.6667, 0.4888], ["C", 0.3333, 0.0, 0.4888], ["C", 0.1667, 0.1667, 0.4888], ["C", 0.3333, 0.5, 0.4888], ["C", 0.5, 0.8333, 0.4888], ["C", 0.5, 0.3333, 0.4888], ["C", 0.6667, 0.6667, 0.4888], ["C", 0.8333, 0.0, 0.4888], ["C", 0.6667, 0.1667, 0.4888], ["C", 0.8333, 0.5, 0.4888], ["C", 0.0, 0.8333, 0.4888], ["C", 0.0, 0.3333, 0.4888], ["Si", 0.1667, 0.6667, 0.4464], ["Si", 0.3333, 0.0, 0.4464], ["Si", 0.1667, 0.1667, 0.4464], ["Si", 0.3333, 0.5, 0.4464], ["Si", 0.5, 0.8333, 0.4464], ["Si", 0.5, 0.3333, 0.4464], ["Si", 0.6667, 0.6667, 0.4464], ["Si", 0.8333, 0.0, 0.4464], ["Si", 0.6667, 0.1667, 0.4464], ["Si", 0.8333, 0.5, 0.4464], ["Si", 0.0, 0.8333, 0.4464], ["Si", 0.0, 0.3333, 0.4464], ["C", 1.0, 0.5, 0.4324], ["C", 0.1667, 0.8333, 0.4324], ["C", 0.0, 0.0, 0.4324], ["C", 0.1667, 0.3333, 0.4324], ["C", 0.3333, 0.6667, 0.4324], ["C", 0.3333, 0.1667, 0.4324], ["C", 0.5, 0.5, 0.4324], ["C", 0.6667, 0.8333, 0.4324], ["C", 0.5, 1.0, 0.4324], ["C", 0.6667, 0.3333, 0.4324], ["C", 0.8333, 0.6667, 0.4324], ["C", 0.8333, 0.1667, 0.4324], ["Si", 1.0, 0.5, 0.3898], ["Si", 0.1667, 0.8333, 0.3898], ["Si", 0.0, 0.0, 0.3898], ["Si", 0.1667, 0.3333, 0.3898], ["Si", 0.3333, 0.6667, 0.3898], ["Si", 0.3333, 0.1667, 0.3898], ["Si", 0.5, 0.5, 0.3898], ["Si", 0.6667, 0.8333, 0.3898], ["Si", 0.5, 1.0, 0.3898], ["Si", 0.6667, 0.3333, 0.3898], ["Si", 0.8333, 0.6667, 0.3898], ["Si", 0.8333, 0.1667, 0.3898], ["C", 0.1667, 0.6667, 0.3756], ["C", 0.3333, 0.0, 0.3756], ["C", 0.1667, 0.1667, 0.3756], ["C", 0.3333, 0.5, 0.3756], ["C", 0.5, 0.8333, 0.3756], ["C", 0.5, 0.3333, 0.3756], ["C", 0.6667, 0.6667, 0.3756], ["C", 0.8333, 0.0, 0.3756], ["C", 0.6667, 0.1667, 0.3756], ["C", 0.8333, 0.5, 0.3756], ["C", 0.0, 0.8333, 0.3756], ["C", 0.0, 0.3333, 0.3756], ["H", 0.1667, 0.6667, 0.3515], ["H", 0.3333, 0.0, 0.3515], ["H", 0.1667, 0.1667, 0.3515], ["H", 0.3333, 0.5, 0.3515], ["H", 0.5, 0.8333, 0.3515], ["H", 0.5, 0.3333, 0.3515], ["H", 0.6667, 0.6667, 0.3515], ["H", 0.8333, 0.0, 0.3515], ["H", 0.6667, 0.1667, 0.3515], ["H", 0.8333, 0.5, 0.3515], ["H", 0.0, 0.8333, 0.3515], ["H", 0.0, 0.3333, 0.3515], ["Si", 0.9991, 0.5002, 0.007], ["Si", 0.168, 0.8396, 0.9991], ["Si", 0.9993, 0.9985, 0.0013], ["Si", 0.1714, 0.3329, 0.9977], ["Si", 0.3317, 0.664, 0.9994], ["Si", 0.3422, 0.165, 1.0], ["Si", 0.4951, 0.4922, 0.9999], ["Si", 0.6665, 0.8317, 0.0009], ["Si", 0.5047, 0.9999, 0.9999], ["Si", 0.6689, 0.3331, 0.9996], ["Si", 0.831, 0.6679, 0.9978], ["Si", 0.8312, 0.1614, 0.9999], ["C", 0.1665, 0.669, 0.0133], ["C", 0.3364, 0.9977, 0.0145], ["C", 0.1703, 0.1661, 0.0128], ["C", 0.3314, 0.4986, 0.014], ["C", 0.4991, 0.8304, 0.0137], ["C", 0.5031, 0.3323, 0.015], ["C", 0.6637, 0.6637, 0.0135], ["C", 0.8328, 0.9985, 0.0155], ["C", 0.6696, 0.167, 0.0143], ["C", 0.8337, 0.5021, 0.0139], ["C", 0.9994, 0.832, 0.0137], ["C", 0.001, 0.3316, 0.0122], ["Si", 0.1669, 0.6678, 0.057], ["Si", 0.3339, 0.9999, 0.0565], ["Si", 0.1682, 0.167, 0.0559], ["Si", 0.3334, 0.4996, 0.0562], ["Si", 0.4999, 0.8324, 0.0564], ["Si", 0.5004, 0.3328, 0.0566], ["Si", 0.6659, 0.6662, 0.0561], ["Si", 0.8324, 0.9992, 0.0571], ["Si", 0.6666, 0.1662, 0.0565], ["Si", 0.8327, 0.5007, 0.057], ["Si", 0.9997, 0.8331, 0.0562], ["Si", 0.0001, 0.3324, 0.0568], ["C", 0.1667, 0.5, 0.0707], ["C", 0.3333, 0.8333, 0.0707], ["C", 0.1667, 1.0, 0.0707], ["C", 0.3333, 0.3333, 0.0707], ["C", 0.5, 0.6667, 0.0707], ["C", 0.5, 0.1667, 0.0707], ["C", 0.6667, 0.5, 0.0707], ["C", 0.8333, 0.8333, 0.0707], ["C", 0.6667, 1.0, 0.0707], ["C", 0.8333, 0.3333, 0.0707], ["C", 0.0, 0.6667, 0.0707], ["C", 0.0, 0.1667, 0.0707], ["Si", 0.1667, 0.5, 0.1132], ["Si", 0.3333, 0.8333, 0.1132], ["Si", 0.1667, 1.0, 0.1132], ["Si", 0.3333, 0.3333, 0.1132], ["Si", 0.5, 0.6667, 0.1132], ["Si", 0.5, 0.1667, 0.1132], ["Si", 0.6667, 0.5, 0.1132], ["Si", 0.8333, 0.8333, 0.1132], ["Si", 0.6667, 1.0, 0.1132], ["Si", 0.8333, 0.3333, 0.1132], ["Si", 0.0, 0.6667, 0.1132], ["Si", 0.0, 0.1667, 0.1132], ["C", 0.1667, 0.6667, 0.1274], ["C", 0.3333, 0.0, 0.1274], ["C", 0.1667, 0.1667, 0.1274], ["C", 0.3333, 0.5, 0.1274], ["C", 0.5, 0.8333, 0.1274], ["C", 0.5, 0.3333, 0.1274], ["C", 0.6667, 0.6667, 0.1274], ["C", 0.8333, 0.0, 0.1274], ["C", 0.6667, 0.1667, 0.1274], ["C", 0.8333, 0.5, 0.1274], ["C", 0.0, 0.8333, 0.1274], ["C", 0.0, 0.3333, 0.1274], ["Si", 0.1667, 0.6667, 0.1699], ["Si", 0.3333, 0.0, 0.1699], ["Si", 0.1667, 0.1667, 0.1699], ["Si", 0.3333, 0.5, 0.1699], ["Si", 0.5, 0.8333, 0.1699], ["Si", 0.5, 0.3333, 0.1699], ["Si", 0.6667, 0.6667, 0.1699], ["Si", 0.8333, 0.0, 0.1699], ["Si", 0.6667, 0.1667, 0.1699], ["Si", 0.8333, 0.5, 0.1699], ["Si", 0.0, 0.8333, 0.1699], ["Si", 0.0, 0.3333, 0.1699], ["C", 1.0, 0.5, 0.1839], ["C", 0.1667, 0.8333, 0.1839], ["C", 0.0, 0.0, 0.1839], ["C", 0.1667, 0.3333, 0.1839], ["C", 0.3333, 0.6667, 0.1839], ["C", 0.3333, 0.1667, 0.1839], ["C", 0.5, 0.5, 0.1839], ["C", 0.6667, 0.8333, 0.1839], ["C", 0.5, 1.0, 0.1839], ["C", 0.6667, 0.3333, 0.1839], ["C", 0.8333, 0.6667, 0.1839], ["C", 0.8333, 0.1667, 0.1839], ["Si", 1.0, 0.5, 0.2265], ["Si", 0.1667, 0.8333, 0.2265], ["Si", 0.0, 0.0, 0.2265], ["Si", 0.1667, 0.3333, 0.2265], ["Si", 0.3333, 0.6667, 0.2265], ["Si", 0.3333, 0.1667, 0.2265], ["Si", 0.5, 0.5, 0.2265], ["Si", 0.6667, 0.8333, 0.2265], ["Si", 0.5, 1.0, 0.2265], ["Si", 0.6667, 0.3333, 0.2265], ["Si", 0.8333, 0.6667, 0.2265], ["Si", 0.8333, 0.1667, 0.2265], ["C", 0.1667, 0.6667, 0.2407], ["C", 0.3333, 0.0, 0.2407], ["C", 0.1667, 0.1667, 0.2407], ["C", 0.3333, 0.5, 0.2407], ["C", 0.5, 0.8333, 0.2407], ["C", 0.5, 0.3333, 0.2407], ["C", 0.6667, 0.6667, 0.2407], ["C", 0.8333, 0.0, 0.2407], ["C", 0.6667, 0.1667, 0.2407], ["C", 0.8333, 0.5, 0.2407], ["C", 0.0, 0.8333, 0.2407], ["C", 0.0, 0.3333, 0.2407], ["H", 0.1667, 0.6667, 0.2647], ["H", 0.3333, 0.0, 0.2647], ["H", 0.1667, 0.1667, 0.2647], ["H", 0.3333, 0.5, 0.2647], ["H", 0.5, 0.8333, 0.2647], ["H", 0.5, 0.3333, 0.2647], ["H", 0.6667, 0.6667, 0.2647], ["H", 0.8333, 0.0, 0.2647], ["H", 0.6667, 0.1667, 0.2647], ["H", 0.8333, 0.5, 0.2647], ["H", 0.0, 0.8333, 0.2647], ["H", 0.0, 0.3333, 0.2647], ["Lu", 0.1377, 0.4781, 0.6882], ["O", 0.6386, 0.43, 0.711], ["O", 0.3327, 0.1667, 0.6519], ["O", 0.1618, 0.8415, 0.6532], ["Si", 0.8374, 0.9942, 0.9499], ["O", 0.3626, 0.9669, 0.9178], ["O", 0.5005, 0.4837, 0.6525], ["Lu", 0.9555, 0.8655, 0.8871], ["O", 0.3655, 0.1619, 0.9639], ["O", 0.0057, 0.5038, 0.6533], ["O", 0.226, 0.3474, 0.8973], ["O", 0.9249, 0.2685, 0.8644], ["Si", 0.2199, 0.6343, 0.8073], ["O", 0.3618, 0.5389, 0.7115], ["Lu", 0.1166, 0.2542, 0.8587], ["O", 0.251, 0.5683, 0.7758], ["Lu", 0.8631, 0.3558, 0.822], ["O", 0.4304, 0.0201, 0.7095], ["O", 0.0102, 0.4531, 0.9112], ["O", 0.1845, 0.0455, 0.7858], ["Lu", 0.2277, 0.5093, 0.925], ["O", 0.1615, 0.0399, 0.917], ["O", 0.1664, 0.7418, 0.794], ["Lu", 0.0505, 0.5938, 0.7514], ["O", 0.8452, 0.4519, 0.8698], ["O", 0.5285, 0.3546, 0.9078], ["Lu", 0.6377, 0.5807, 0.931], ["O", 0.4756, 0.6322, 0.9158], ["O", 0.6619, 0.8379, 0.6516], ["Lu", 0.4265, 0.744, 0.7446], ["O", 0.5253, 0.0045, 0.9638], ["Lu", 0.0281, 0.8331, 0.8039], ["O", 0.5678, 0.232, 0.7623], ["Lu", 0.7114, 0.454, 0.7715], ["O", 0.6301, 0.7992, 0.7149], ["O", 0.445, 0.9359, 0.7638], ["Lu", 0.5144, 0.6527, 0.6763], ["O", 0.8106, 0.1181, 0.7313], ["Lu", 0.4609, 0.8317, 0.9297], ["O", 0.5836, 0.5766, 0.7665], ["Si", 0.1866, 0.1994, 0.7848], ["O", 0.2804, 0.6742, 0.891], ["Si", 0.8746, 0.3447, 0.8912], ["O", 0.7024, 0.421, 0.8188], ["Lu", 0.3609, 0.0701, 0.7505], ["O", 0.9627, 0.4822, 0.7124], ["O", 0.0229, 0.782, 0.8491], ["Si", 0.7417, 0.9324, 0.8075], ["O", 0.0766, 0.775, 0.9094], ["O", 0.9049, 0.6868, 0.763], ["Lu", 0.8002, 0.9944, 0.6825], ["O", 0.5655, 0.9034, 0.8893], ["O", 0.7721, 0.1038, 0.8099], ["Lu", 0.7695, 0.0336, 0.8739], ["O", 0.089, 0.5222, 0.8299], ["O", 0.6829, 0.8517, 0.9629], ["O", 0.8705, 0.9029, 0.7958], ["O", 0.6816, 0.3381, 0.9638], ["Lu", 0.3023, 0.2648, 0.9313], ["Lu", 0.3201, 0.8475, 0.6793], ["Lu", 0.6425, 0.469, 0.8637], ["O", 0.2384, 0.7042, 0.7186], ["O", 0.7463, 0.6655, 0.8879], ["O", 0.3168, 0.6641, 0.963], ["O", 0.4949, 0.012, 0.6527], ["O", 0.489, 0.5137, 0.8447], ["O", 0.8849, 0.4049, 0.7761], ["Lu", 0.5553, 0.182, 0.9322], ["O", 0.9827, 0.0052, 0.6544], ["Lu", 0.665, 0.0995, 0.7659], ["Lu", 0.7731, 0.7958, 0.7511], ["O", 0.3688, 0.6774, 0.8247], ["O", 0.1723, 0.3395, 0.6538], ["Lu", 0.4108, 0.5052, 0.8019], ["O", 0.8269, 0.6682, 0.6541], ["O", 0.4744, 0.4673, 0.964], ["O", 0.6389, 0.8675, 0.7772], ["O", 0.8361, 0.1381, 0.963], ["Lu", 0.0812, 0.6435, 0.8744], ["Lu", 0.8269, 0.5056, 0.68], ["O", 0.3409, 0.3138, 0.7699], ["O", 0.3367, 0.6696, 0.6548], ["Lu", 0.5026, 0.2044, 0.6821], ["Si", 0.1983, 0.9152, 0.928], ["O", 0.8157, 0.6638, 0.9621], ["O", 0.9759, 0.9931, 0.9648], ["O", 0.8274, 0.1592, 0.6541], ["O", 0.172, 0.855, 0.9629], ["O", 0.8424, 0.9766, 0.9145], ["O", 0.975, 0.0384, 0.86], ["O", 0.329, 0.2011, 0.7127], ["O", 0.0465, 0.1864, 0.7673], ["Lu", 0.4799, 0.6965, 0.868], ["Lu", 0.1653, 0.1636, 0.679], ["O", 0.6773, 0.3339, 0.6521], ["O", 0.7314, 0.2057, 0.9034], ["O", 0.6775, 0.8587, 0.8395], ["O", 0.0772, 0.2661, 0.7097], ["Si", 0.9746, 0.1464, 0.734], ["Lu", 0.4479, 0.4162, 0.7292], ["O", 0.2067, 0.2894, 0.8157], ["O", 0.1764, 0.3343, 0.961], ["O", 0.9525, 0.9901, 0.7217]]}, "definitions": "The barrier for holes is the channel's valence edge less the insulator's, and that for electrons is the insulator's conduction edge less the channel's. By our own rule, the glass's valence edge passes over one filled level for every 20 anions, which in oxides usually puts it 0.2 to 0.7 eV under the highest, and with nitrogen can put it further. Its conduction edge passes over up to as many empty levels that are spread over fewer than ten atoms.", "run_times": ["r²SCAN and HSE06 on the channel's crystal (8 atoms): 8 s on 16 vCPUs (Intel Xeon).", "melt, quench and vibrations of the glass with PET-MAD, 6 runs (104 atoms): 1,004 to 2,505 s each on 4 vCPUs (AMD EPYC, Intel Xeon).", "r²SCAN relaxation of the glass in the DFT code, 6 runs (104 atoms): 158 to 762 s each on 16 vCPUs (AMD EPYC, Intel Xeon).", "levels of the glass in the DFT code, once with HSE06 and twice with dielectric-dependent PBE0, 6 runs (104 atoms): 435 to 1,070 s each on 16 vCPUs (AMD EPYC, Intel Xeon).", "melt and quench of the insulator on the channel with PET-MAD, 10 runs (271 atoms): 732 to 2,249 s each on 16 vCPUs (AMD EPYC, Intel Xeon).", "r²SCAN relaxation of the stack in the DFT code, 10 runs (367 atoms): 193 to 466 s each on 16 vCPUs (AMD EPYC, Intel Xeon)."]}